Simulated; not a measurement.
{"formula": "InAlSb2", "space_group": "I-42d", "property": "point defect", "of": {"defect": "Sb vacancy"}, "method": {"name": "HSE06 supercell at one k-point, with the atoms held where r²SCAN+rVV10 left them after a search in PBEsol, and corrected for its size", "program": "VASP 6.6.1, with our DFT code for the band gap and the permittivities, and pydefect 0.10.1 for the correction", "known_error": "Seven anion vacancies' levels were 0.5 eV from measured ones on average."}, "notes": ["Charges from +3 to −3 were calculated, in a supercell of 48 atoms whose images lie 11.8 Å apart. There, at one mean-value k-point, away from Γ, VASP relaxed 22 defect structures with PBEsol, and then, with r²SCAN+rVV10, the best at each charge that the defect held. A relaxation stops, often at its first step in the second functional, once it is predicted to gain under 4 meV more in the first or 8 meV in the second, and that gain is counted. One that runs out of steps may have up to 50 meV left. The size correction (after Kumagai and Oba) uses a static permittivity of 13.6 to 13.8 by axis.", "Only the nearest neighbours are listed, so longer bonds may be left out.", "The remaining notes are on the crystal's structure and ground state.", "Without spin–orbit coupling, a narrow gap in r²SCAN+rVV10 of a compound of Sb, Te, Hg or Tl can be too wide as well as too narrow.", "With spin–orbit coupling a gap in r²SCAN+rVV10 is usually too narrow, so it needn't be nearer the real one than the gap without."], "caution": "Some of these results are doubtful; see the notes after them.", "values": {"host_band_gap_eV": 1.33, "stable_charges": [3, 1, -1, -3], "transition_levels": [{"charges": "+3/+1", "above_valence_band_eV": 0.04, "below_conduction_band_eV": 1.29}, {"charges": "+1/-1", "above_valence_band_eV": 0.75, "below_conduction_band_eV": 0.58}, {"charges": "-1/-3", "above_valence_band_eV": 1.19, "below_conduction_band_eV": 0.14}]}, "structure": {"cell": {"a": 6.335, "c": 12.634}, "sites": [["In", "4a", 0, 0, 0], ["Al", "4b", 0, 0, 0.5], ["Sb", "8d", 0.271, 0.25, 0.125]], "relaxed_in": "r²SCAN+rVV10", "starting_structure": "a calculated one from the Alexandria database"}, "ground_state": {"method": "r²SCAN+rVV10", "program": "our DFT code", "energy_above_hull_meV_per_atom": 0, "magnetic_order": "none"}, "notes_on_the_results": {"notes": ["VASP then ran HSE06 on seven of the defect's structures and on the perfect cell, with the atoms held. Those are the states that were stable in r²SCAN or might become so, and the hybrid hasn't tested any other charge. The valence-band top is the perfect cell's highest level, moved by r²SCAN's step from its k-point to the true top, and the gap of 1.3 eV is HSE06's by our DFT code. These values leave out spin–orbit coupling, which narrows the ground state's gap by 0.20 eV.", "As the Fermi level rises through the gap, the defect's charge goes from +3 to +1, then −1, then −3. (+3/+1) lies 0.04 eV above the valence-band top and 1.29 eV below the conduction-band bottom. It takes more than one electron at once (negative U), and there the charge +2 lies 0.25 eV higher. (+1/−1) lies 0.75 eV above the valence-band top and 0.58 eV below the conduction-band bottom. It takes more than one electron at once (negative U), and there the charge 0 lies 0.10 eV higher. (−1/−3) lies 1.19 eV above the valence-band top and 0.14 eV below the conduction-band bottom. It takes more than one electron at once (negative U), and there the charge −2 lies 0.15 eV higher.", "Counting from the valence-band top, the study from r²SCAN+rVV10's energies, in the same gap, has (+1/−1) at 0.56 eV; (−1/−3) at 1.04 eV.", "At a charge of +3, its 2 nearest Al (at first 2.67 Å away) move about 0.55 Å outwards, and its 2 nearest In (at first 2.82 Å away) move about 0.55 Å outwards. At a charge of +1, its 2 nearest Al (at first 2.67 Å away) move about 0.4 Å outwards, and its 2 nearest In (at first 2.82 Å away) move about 0.6 Å inwards. At a charge of −1, one In atom nearby moves 1.0 Å towards the site, and then has 3 Sb at 2.92 to 3.22 Å and 1 Al at 3.01 Å, while one other In atom moves 0.9 Å towards the site. At a charge of −3, one Al atom nearby moves 1.7 Å towards the site, and then has 1 Al at 2.67 Å, 2 In at 2.84 Å and 2 Sb at 3.10 to 3.18 Å.", "That near the valence-band top, and at so high a charge, (+3/+1) may not lie in the gap at all, given the error of the correction for the cell's size. That near the conduction-band bottom, and at so high a charge, (−1/−3) may not lie in the gap at all, given the error of the correction for the cell's size."]}, "run_times": {"this_property": ["Our DFT code, r²SCAN single point, 2 runs (8 atoms): 6 s (36 k-points) and 11 s (147 k-points) on 4 vCPUs (AMD EPYC).", "Our DFT code, r²SCAN single point with band energies, 3 runs (8 atoms): from 6 s (36 k-points, bands at 7 k-points) to 11 s (36 k-points, bands at 39 k-points) on 4 vCPUs (AMD EPYC), summing to 26 s.", "Our DFT code, HSE06 single point with band energies (8 atoms, 75 k-points, bands at 2 k-points): 57 s on 16 vCPUs (AMD EPYC).", "Our DFT code, r²SCAN DFPT Γ-point phonons, permittivity and Born charges with their ground state (8 atoms, 5×5×5 k-mesh, further k-points of its own for the field's response): 41 s on 16 vCPUs (AMD EPYC).", "pydefect, finite-size charge corrections, 31 runs: 2 to 4 s each on 4 vCPUs, summing to 78 s.", "Its runs, timed or not, include those on the perfect crystal, and the semilocal search for the defect's structures."]}}